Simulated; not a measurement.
{"formula": "CsPSeS2", "space_group": "Immm", "property": "relaxed structure and formation energy", "method": {"name": "r²SCAN+rVV10", "program": "dft"}, "notes": ["A learned potential took the relaxation's first steps, and DFT finished it. No distortion of lower symmetry was looked for, except any that an order of spins or orbitals brings, so the crystal may be unstable against one.", "The hull is built from a list of measured and predicted phases of these elements, in the same method. Most of those were relaxed by a learned potential and then loosely by DFT, which in a few left the potential's cell as it was.", "Our list of phases has no other structure of this formula, so none was compared.", "The gap in r²SCAN+rVV10 is typically 20 to 30% too narrow, by our tests."], "structure": {"cell": {"a": 7.272, "b": 8.601, "c": 9.633}, "sites": [["Cs", "4g", 0, 0.2681, 0], ["P", "4i", 0, 0, 0.3364], ["Se", "4h", 0, 0.1964, 0.5], ["S", "8m", 0.2339, 0, 0.2314]], "relaxed_in": "r²SCAN+rVV10", "before_relaxation": {"source": "a calculated one, made by putting other elements into a structure from the Materials Project or the Crystallography Open Database and relaxing it with the learned potential PET-OMat", "space_group": "Immm", "cell": {"a": 7.51, "b": 9.467, "c": 9.884}, "sites": [["Cs", "4g", 0, 0.2565, 0], ["P", "4i", 0, 0, 0.3386], ["Se", "4h", 0, 0.1798, 0.5], ["S", "8m", 0.2271, 0, 0.2359]]}}, "values": {"formation_energy_eV_per_atom": -0.788, "energy_above_hull_meV_per_atom": 5, "cohesive_energy_eV_per_atom": 3.42, "band_gap_eV": 1.76, "gap_is_direct": false, "least_direct_gap_eV": 1.77, "density_g_per_cm3": 3.38, "volume_Å3_per_atom": 30.12, "magnetic_order": "none", "dimensions_of_bonding": 3, "is_polar": false, "nearest_neighbours_Å": {"P–S": 1.98, "P–Se": 2.31, "Cs–S": 3.63}, "neighbours": {"Cs": "8 S (4 at 3.63 and 4 at 3.80 Å) and 2 Se at 3.65 Å", "P": "2 S at 1.98 Å (119° apart) and 2 Se at 2.31 Å", "Se": "2 P at 2.31 Å (86° apart) and 2 Cs at 3.65 Å", "S": "1 P at 1.98 Å and 4 Cs (2 at 3.63 and 2 at 3.80 Å)"}, "shortest_distances_of_other_pairs_Å": {"Cs–P": 3.98, "Cs–Cs": 3.99}, "lowest_mixture_of_other_formulas": [{"formula": "Cs2P2S6", "space_group": "Immm", "share_of_atoms": 0.667, "formation_energy_eV_per_atom": -0.851, "structure_is_from": "the Materials Project"}, {"formula": "CsPSe3", "space_group": "P3_121", "share_of_atoms": 0.333, "formation_energy_eV_per_atom": -0.675, "structure_is_by_analogy": true}], "energy_above_that_mixture_meV_per_atom": 5}, "notes_on_the_results": {"notes": ["Through its 2 Se and 2 S, P shares an edge with 1 P. That count leaves out Cs.", "The formation energy is relative to bcc Cs, black P (measured enthalpies usually start from red P or else from white P, which lies higher), trigonal Se and orthorhombic S₈.", "No moments survive from a start with parallel spins.", "The band gap is indirect, from a point near k = (0, 0, 0.26) to the zone-boundary point k = (0, 0.5, 0.5). The least direct gap lies at a point near k = (0, 0, 0.25). Here k is in the reciprocal axes of the conventional cell."], "on_the_method": {"known_error": "On compounds with a large volume per atom in our tests, it missed measured formation enthalpies by 0.06 eV per atom and volumes by 1.7% on average. Its competing phases and elements may have used any of our builds. Put on one zero, their energies agreed within 0.13 meV per atom in nine of ten, but about one magnetic run in fifty ended in another state."}}, "run_times": {"relaxation_and_ground_state": ["The learned potential PET-MAD, first guess at the structure, which DFT may not use (10 atoms): 11 s on 4 vCPUs (Intel Xeon).", "r²SCAN+rVV10 single point, 2 runs (10 atoms): 11 s (3×3×3 k-mesh, spin-polarised) and 12 s (5×5×5 k-mesh) on 4 vCPUs (Intel Xeon).", "r²SCAN+rVV10 relaxation (10 atoms, 3×3×3 k-mesh, 7 steps): 15 s on 4 vCPUs (Intel Xeon).", "r²SCAN+rVV10 single point with band energies (10 atoms, 32 k-points, bands at 53 k-points): 15 s on 16 vCPUs (Intel Xeon).", "r²SCAN+rVV10 single point with band energies (10 atoms, 32 k-points, bands at 17 k-points): 19 s on 4 vCPUs (Intel Xeon).", "Together these used 8.5 vCPU-minutes."]}}